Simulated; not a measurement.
{"formula": "C4H10N8NiS2", "space_group": "C2/c", "property": "Bader charges", "method": {"name": "r²SCAN+rVV10, with Bader's analysis of the density", "program": "our DFT code", "known_error": "In our tests on over 100 crystals, our DFT code's and VASP's mean charges of an element differed by 0.01 e in the median, and by about 0.3 e at most, in perchlorates, where our DFT code's match a calculation with all the electrons."}, "notes": ["Sites are numbered by element in the order of the structure's list, and are given only where an element's atoms differ by 0.05 e or more.", "A Bader charge is not an oxidation state: in a salt it's usually smaller, and in an alloy it also counts how the atoms share the space.", "Our own script averages the atoms' charges, and gives any maximum of the density on a bond between two like atoms of a non-metal or metalloid to those atoms.", "The remaining notes are on the crystal's structure and ground state.", "In a crystal of molecules, the gap in r²SCAN+rVV10 was typically 35 to 45% narrower than by G₀W₀ in our tests."], "structure": {"cell": {"a": 14.638, "b": 7.884, "c": 8.935, "beta": 113}, "sites": [["Ni", "4e", 0, 0.1008, 0.25], ["C", "8f", 0.1114, 0.2575, 0.0862], ["C", "8f", 0.1384, 0.047, 0.6351], ["N", "8f", 0.0522, 0.2686, 0.1632], ["N", "8f", 0.07, 0.0658, 0.693], ["N", "8f", 0.1602, 0.1081, 0.0892], ["N", "8f", 0.1901, 0.1769, 0.6085], ["H", "8f", 0.0172, 0.3833, 0.1439], ["H", "8f", 0.0661, 0.1876, 0.7283], ["H", "8f", 0.1771, 0.2966, 0.6361], ["H", "8f", 0.2118, 0.111, 0.0381], ["H", "8f", 0.2569, 0.1539, 0.6044], ["S", "8f", 0.1317, 0.4215, 0.9752]], "relaxed_in": "r²SCAN+rVV10", "starting_structure": "a measured one from the Crystallography Open Database"}, "values": {"mean_charges_e": {"Ni": 1.0, "C": 1.37, "N": -1.29, "H": 0.45, "S": -0.31}, "charges_of_unlike_sites_e": {"C1": 0.98, "C2": 1.77, "N1": -1.27, "N2": -1.27, "N3": -1.35, "N4": -1.28, "H1": 0.43, "H2": 0.41, "H3": 0.47, "H4": 0.48, "H5": 0.45}, "mean_basin_volumes_Å3": {"Ni": 11.5, "C": 5.4, "N": 13.7, "H": 3.3, "S": 31.0}}, "ground_state": {"method": "r²SCAN+rVV10", "program": "our DFT code", "energy_above_hull_meV_per_atom": 55, "magnetic_order": "none"}, "run_times": {"this_property": ["Our DFT code, r²SCAN+rVV10 single point with Bader charges (50 atoms, 96 k-points): 32 s on 16 vCPUs (Intel Xeon)."]}}